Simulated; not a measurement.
{"formula": "Mg2TiO4", "space_group": "C2", "property": "spin–orbit splittings at the band edges", "method": {"name": "r²SCAN with spin–orbit coupling", "program": "dft", "known_error": "In our tests on 11 semiconductors with no atom heavier than tellurium, r²SCAN's split-off energies were typically 5% under the measured ones (in Carrier and Wei, arXiv:cond-mat/0403409), while its gaps are usually too narrow, and its spin splittings have had only one test against measurement (Sakano et al., arXiv:1205.3005)."}, "notes": ["The bands, and so the gap, were made self-consistent with spin–orbit coupling, with no atom moved.", "Coordinates of k are in the reciprocal axes of the conventional cell.", "The remaining notes are on the crystal's structure and ground state.", "In a wide-gap oxide of Ti, V, Nb, Ta, Mo or W, the gap in r²SCAN is typically 0 to 15% below the measured edge of absorption, by our tests."], "structure": {"cell": {"a": 16.804, "b": 11.95, "c": 5.976, "beta": 90.09}, "sites": [["Mg", "2a", 0, 0, 0], ["Mg", "2b", 0, 0.4987, 0.5], ["Mg", "4c", 0.0624, 0.7483, 0.7468], ["Mg", "4c", 0.063, 0.2484, 0.7439], ["Mg", "4c", 0.125, 0.3739, 0.2531], ["Mg", "4c", 0.1249, 0.8751, 0.2491], ["Mg", "4c", 0.1867, 0.001, 0.7594], ["Mg", "4c", 0.1877, 0.5002, 0.7539], ["Mg", "4c", 0.2488, 0.2496, 0.5021], ["Ti", "2a", 0, 0.4921, 0], ["Ti", "2b", 0, 0.9926, 0.5], ["Ti", "4c", 0.1248, 0.1254, 0.2479], ["Ti", "4c", 0.1252, 0.6236, 0.265], ["Ti", "4c", 0.2478, 0.7565, 0.9972], ["O", "4c", 0.001, 0.3876, 0.2378], ["O", "4c", 0.0009, 0.8879, 0.2636], ["O", "4c", 0.008, 0.116, 0.26], ["O", "4c", 0.0085, 0.6161, 0.2397], ["O", "4c", 0.1166, 0.5043, 0.0174], ["O", "4c", 0.1181, 0.0049, 0.4853], ["O", "4c", 0.1214, 0.0062, 0.0301], ["O", "4c", 0.1238, 0.5058, 0.4747], ["O", "4c", 0.1273, 0.7428, 0.4713], ["O", "4c", 0.1277, 0.2435, 0.472], ["O", "4c", 0.1322, 0.2432, 0.0167], ["O", "4c", 0.1326, 0.7452, 0.014], ["O", "4c", 0.2413, 0.6324, 0.2358], ["O", "4c", 0.2421, 0.1333, 0.2429], ["O", "4c", 0.2491, 0.3616, 0.2376], ["O", "4c", 0.2489, 0.8607, 0.2356]], "relaxed_in": "r²SCAN", "starting_structure": "a calculated one from the Alexandria database"}, "values": {"r²SCAN_gap_without_the_coupling_eV": 3.81, "r²SCAN_gap_with_the_coupling_eV": 3.8, "valence_top_at": "near k = (0.5, 0, −0.17)", "conduction_bottom_at": "Γ", "valence_spin_splitting_meV": 12, "conduction_spin_splitting_meV": 0, "conduction_spin_splitting_coefficient_α_eV_Å": "under 0.05"}, "ground_state": {"method": "r²SCAN", "program": "dft", "energy_above_hull_meV_per_atom": 10, "magnetic_order": "none"}, "notes_on_the_results": {"notes": ["Without the coupling, neither edge is a threefold level that lies clear of the other bands, so no split-off energy is given.", "Spins at the valence edge: the band's two branches lie 12 meV apart, with their spins along [1 0 −3]. The edge is a valley away from the k-points at which time reversal makes them meet, so it has no linear coefficient.", "Spins at the conduction edge: the band's two branches lie within 1 meV of each other. Near Γ they have no splitting that is linear in k, or one with a coefficient under 0.05 eV Å."]}, "run_times": {"this_property": ["r²SCAN+SOC single point with band energies (56 atoms, 16 k-points, with a search for the band edges over many further k-points): 8.0 min on 16 vCPUs (Intel Xeon)."]}}